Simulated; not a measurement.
{"formula": "CrTiVS4", "space_group": "Cm", "property": "Bader charges", "method": {"name": "r²SCAN, with Bader's analysis of the density", "program": "our DFT code", "known_error": "In our tests on over 100 crystals, our DFT code's and VASP's mean charges of an element differed by 0.01 e in the median, and by about 0.3 e at most, in perchlorates, where our DFT code's match a calculation with all the electrons."}, "notes": ["Sites are numbered by element in the order of the structure's list, and are given only where an element's atoms differ by 0.05 e or more.", "A Bader charge is not an oxidation state: in a salt it's usually smaller, and in an alloy it also counts how the atoms share the space.", "Our own script averages the atoms' charges, and gives any maximum of the density on a bond between two like atoms of a non-metal or metalloid to those atoms.", "The remaining notes are on the crystal's structure and ground state.", "r²SCAN can choose the wrong magnetic order, or give one to a crystal that really has none."], "caution": "The crystal's structure or ground state is in some doubt; see the notes after the results.", "values": {"mean_charges_e": {"Cr": 1.36, "Ti": 1.7, "V": 1.36, "S": -1.1}, "charges_of_unlike_sites_e": {"S1": -1.16, "S2": -1.13, "S3": -1.04, "S4": -1.09}, "mean_basin_volumes_Å3": {"Cr": 9.6, "Ti": 9.4, "V": 10.4, "S": 22.5}}, "structure": {"cell": {"a": 12.808, "b": 3.474, "c": 6.031, "beta": 117.1}, "sites": [["Cr", "2a", 0, 0, 0], ["Ti", "2a", 0.4828, 0, 0.4402], ["V", "2a", 0.7367, 0, 0.7228], ["S", "2a", 0.1089, 0, 0.7526], ["S", "2a", 0.3775, 0, 0.7042], ["S", "2a", 0.6203, 0, 0.2635], ["S", "2a", 0.8637, 0, 0.1682]], "relaxed_in": "r²SCAN", "starting_structure": "a calculated one from the Open Quantum Materials Database"}, "ground_state": {"method": "r²SCAN", "program": "our DFT code", "energy_above_hull_meV_per_atom": 32, "magnetic_order": "antiferromagnetic"}, "notes_on_the_results": {"notes": ["The remaining notes are on the crystal's structure and ground state.", "Calculated moments can open a gap as narrow as this crystal's in one that is really a metal, as r²SCAN's do in TaSe₂, though a real gap may also be wider."]}, "run_times": {"this_property": ["Our DFT code, r²SCAN single point with Bader charges (14 atoms, 162 k-points, spin-polarised): 43 s on 16 vCPUs (AMD EPYC)."]}}